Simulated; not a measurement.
{"formula": "Na2CoTiF8", "space_group": "Cmmm", "property": "relaxed structure and formation energy", "method": {"name": "r²SCAN+U (U = 2.3 eV on Co and 1.4 eV on Ti)", "program": "dft", "known_error": "On oxides and halides with a U in our tests, it missed measured formation enthalpies by 0.03 eV per atom and volumes by 1% on average. Its competing phases and elements may have used any of our builds. Put on one zero, their energies agreed within 0.13 meV per atom in nine of ten, but about one magnetic run in fifty ended in another state."}, "notes": ["A learned potential took the relaxation's first steps, and DFT finished it. No distortion of lower symmetry was looked for, except any that an order of spins or orbitals brings, so the crystal may be unstable against one.", "The hull is built from a list of measured and predicted phases of these elements, in the same method. Most of those were relaxed by a learned potential and then loosely by DFT, which in a few left the potential's cell as it was.", "The energies of the metals with a U, and of O₂, F₂ and Cl₂, each have a shift that is fitted to measured formation enthalpies.", "In our tests on fluorides of Cr and Co, the method favoured the metal's higher valence by about 0.2 eV per metal atom, which bears on the energy above the hull.", "A label such as F1 counts that element's sites, in the structure's order.", "The formation energy is relative to bcc Na, Co's fitted energy, Ti's fitted energy and F₂'s fitted energy.", "Our list of phases has no other structure of this formula, so none was compared.", "Its gap is called direct or indirect in the zone of the magnetic cell, which is twice as large as the crystal's primitive cell and folds its bands.", "In our tests on five chlorides and bromides, the gap in r²SCAN with a U was up to 1.5 eV too narrow. We have tested no fluoride, whose gap may be several eV too narrow.", "r²SCAN+U can choose the wrong magnetic order, or give one to a crystal that really has none."], "caution": "Some of these results are doubtful; see the notes after them.", "structure": {"cell": {"a": 6.835, "b": 7.15, "c": 6.445}, "sites": [["Na", "4k", 0, 0, 0.2433], ["Co", "2b", 0.5, 0, 0], ["Ti", "2c", 0.5, 0, 0.5], ["F", "4g", 0.2243, 0, 0], ["F", "4h", 0.2281, 0, 0.5], ["F", "8n", 0, 0.3227, 0.2822]], "relaxed_in": "r²SCAN+U (U = 2.3 eV on Co and 1.4 eV on Ti)", "before_relaxation": {"source": "a calculated one from the Alexandria database", "space_group": "Cmmm", "cell": {"a": 6.931, "b": 7.331, "c": 6.532}, "sites": [["Na", "4k", 0, 0, 0.2432], ["Co", "2b", 0.5, 0, 0], ["Ti", "2c", 0.5, 0, 0.5], ["F", "4g", 0.2265, 0, 0], ["F", "4h", 0.2294, 0, 0.5], ["F", "8n", 0, 0.3248, 0.2833]]}}, "values": {"formation_energy_eV_per_atom": -3.114, "energy_above_hull_meV_per_atom": 61, "band_gap_eV": 2.34, "gap_is_direct": true, "least_direct_gap_eV": 2.34, "density_g_per_cm3": 3.21, "volume_Å3_per_atom": 13.12, "magnetic_order": "antiferromagnetic", "kind_of_order_is_decided_in_this_method": false, "net_moment_μB_per_formula_unit": 0.0, "dimensions_of_bonding": 3, "is_polar": false, "nearest_neighbours_Å": {"Ti–F": 1.86, "Co–F": 1.88, "Na–F": 2.19}, "neighbours": {"Na": "6 F (2 at 2.19, 2 at 2.27 and 2 at 2.32 Å) [NaF₆ octahedron, angles 85 to 94°]", "Co": "6 F (2 at 1.88 and 4 at 2.22 Å, the nearest two 180° apart) [CoF₆ octahedron, uneven bonds, angles 70 to 110°]", "Ti": "6 F (2 at 1.86 and 4 at 1.89 Å) [TiF₆ octahedron, angles 84 to 96°]", "F1": "1 Co at 1.88 Å and 2 Na at 2.19 Å", "F2": "1 Ti at 1.86 Å and 2 Na at 2.27 Å", "F3": "1 Ti at 1.89 Å, 1 Co at 2.22 Å and 1 Na at 2.32 Å"}, "shortest_distances_of_other_pairs_Å": {"Na–Na": 3.14, "Co–Ti": 3.22, "Na–Co": 3.76, "Na–Ti": 3.8}, "lowest_mixture_of_other_formulas": [{"formula": "Na2TiF6", "space_group": "P321", "share_of_atoms": 0.75, "formation_energy_eV_per_atom": -3.446, "structure_is_from": "the Materials Project"}, {"formula": "CoF2", "space_group": "P4_2/mnm", "share_of_atoms": 0.25, "formation_energy_eV_per_atom": -2.363, "structure_is_from": "the Materials Project"}], "energy_above_that_mixture_meV_per_atom": 61}, "notes_on_the_results": {"notes": ["The lowest orders that were compared lie within 1 meV per magnetic atom of each other, so in this method the crystal would order only below about 10 K, if at all, unless other pairs of spins couple more strongly.", "Through its 6 F, Na shares edges with 2 Na, and corners with 4 Co and 4 Ti. Through its 6 F, Co shares edges with 2 Ti, and corners with 8 Na. Through its 6 F, Ti shares edges with 2 Co, and corners with 8 Na.", "The magnetic order is undecided, since the lowest states are too close to rank with confidence.", "Occupations of the d shells' natural orbitals, out of 1 for each spin, with U = 2.3 eV on Co and 1.4 eV on Ti: Co, majority 1.00 × 4, 0.98 and minority 1.00, 0.99, 0.11, 0.05, 0.04; Ti, 0.26, 0.25, 0.16 × 2, 0.14 in both spins.", "The electrons with a U may settle in several states, and this is the lowest that a search found in this cell."]}, "run_times": {"relaxation_and_ground_state": ["The learned potential PET-OMat, first guess at the structure, which DFT may not use (12 atoms): 7 s on 4 vCPUs (Intel Xeon).", "r²SCAN+U single point, 14 runs: from 6 s (12 atoms, 72 k-points, light settings) to 32 s (12 atoms, 256 k-points, spin-polarised) on 4 vCPUs (Intel Xeon), summing to 4.5 min.", "r²SCAN+U single point (24 atoms, 128 k-points, spin-polarised): 45 s on 16 vCPUs (Intel Xeon).", "r²SCAN+U search for the lowest filling of the orbitals, 2 runs (spin-polarised, light settings): 23 s (24 atoms, 12 k-points) and 50 s (12 atoms, 3×3×3 k-mesh) on 4 vCPUs (Intel Xeon).", "r²SCAN+U relaxation (12 atoms, 72 k-points, spin-polarised, 6 steps): 12 s on 16 vCPUs (Intel Xeon).", "r²SCAN+U single point with band energies, 2 runs (24 atoms, 128 k-points, spin-polarised): 42 s (bands at 28 k-points) and 46 s (bands at 88 k-points) on 16 vCPUs (Intel Xeon).", "Together these used 62 vCPU-minutes."]}}